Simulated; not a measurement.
{"formula": "Ti2GeC", "space_group": "P6_3/mmc", "property": "the elastic constants, and the bulk, shear and Young's moduli", "method": {"name": "small strains, starting from the crystal as relaxed in revPBE+D3", "program": "our DFT code", "run_in": "revPBE+D3", "as_run": ["Our DFT code strained the relaxed crystal, in revPBE+D3."], "in_general": "The cell is strained slightly along each independent direction, its atoms are relaxed, and the elastic constants are read from the stresses, in the ground state's own method and magnetic order. The moduli are Hill's means for a dense polycrystal at 0 K. They say how a perfect crystal gives at first, and nothing of when it yields or breaks. Our DFT code, VASP or ABINIT gives the forces and stresses, and our own scripts fit the constants to them. Outside our DFT code they also relax the atoms, and they correct VASP's stress for its cutoff."}, "notes": ["Our DFT code strained the relaxed crystal, in revPBE+D3."], "structure": {"cell": {"a": 3.026, "c": 12.813}, "sites": [["Ti", "4f", "1/3", "2/3", 0.5903], ["Ge", "2c", "1/3", "2/3", 0.25], ["C", "2a", 0, 0, 0]], "relaxed_in": "revPBE+D3", "starting_structure": "a calculated one from the Materials Project"}, "values": {"bulk_modulus_in_GPa": 177, "shear_modulus_in_GPa": 126, "Young's_modulus_in_GPa": 306}, "notes_on_the_results": {"notes": ["Elastic constants in GPa (atoms relaxed under strains of about 2%, x along a and y in the plane of a and b): C₁₁ = 323, C₁₂ = 85.7, C₁₃ = 110, C₃₃ = 335, C₄₄ = 147.", "A polycrystal, by Hill's mean: bulk modulus 177 GPa, shear modulus 126 GPa, Young's modulus 306 GPa, Poisson's ratio 0.21."]}, "run_times": {"this_calculation": ["Our DFT code, revPBE+D3 relaxation in a fixed cell for the elastic constants, 4 runs (8 atoms, 2,904 k-points): from 8 s (3 steps) to 82 s (5 steps) on 16 vCPUs, summing to 3.1 min."]}}